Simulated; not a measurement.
{"formula": "Li2NdDyO2Se2", "space_group": "P4mm", "property": "relaxed structure and formation energy", "method": {"name": "r²SCAN", "program": "our DFT code", "known_error": "On compounds of trivalent lanthanides with 4f in the core in our tests, it missed measured volumes by 1.5% and five formation enthalpies by 0.1 eV per atom on average. Its competing phases and elements may have used any of our builds. Put on one zero, their energies agreed within 0.13 meV per atom in nine of ten, but about one magnetic run in fifty ended in another state."}, "notes": ["A learned potential took the relaxation's first steps, and DFT finished it. No distortion of lower symmetry was looked for, except any that an order of spins or orbitals brings, so the crystal may be unstable against one.", "The hull is built from a list of measured and predicted phases of these elements, in the same method. Most of those were relaxed by a learned potential and then loosely by DFT, which in a few left the potential's cell as it was.", "A label such as Se1 counts that element's sites, in the structure's order.", "Our list of phases has no other structure of this formula, so none was compared.", "Nd and Dy are calculated as trivalent, with their 4f electrons held in the core, so those moments and levels are left out. Their PAW files are pslibrary's, regenerated with an added f projector that was set by agreement with VASP.", "Holding 4f in the core leaves false steps in formation energy from one lanthanide to the next. In our tests against measurement, and relative to La₂O₃, the sesquioxides in plain r²SCAN are bound too weakly by 0.4 eV for each Pr, 0.25 for Nd and 0.1 for Sm, and too strongly by up to 0.1 for Tb to Er and 0.2 for Tm. Gd's and Lu's, with 4f in the valence, are 0.15 and 0.2 too weak on that scale. The steps are smaller in alloys. The energy above the hull mostly cancels these steps. A frozen 4f shell overstates the lanthanides' contraction. In our r²SCAN tests against measured cells, insulators' volumes were typically 2% too large with Pr or Nd and 1 to 2% too small with Dy to Tm, against 0.5% too large with Y, La or Lu.", "The gap in r²SCAN is usually too narrow, but the 4f levels that are left out, above all Pr's and Tb's, can really lie inside a wide gap, and make the real one narrower still."], "values": {"formation_energy_eV_per_atom": -2.637, "energy_above_hull_meV_per_atom": 14, "band_gap_eV": 3.15, "gap_is_direct": true, "least_direct_gap_eV": 3.15, "density_g_per_cm3": 6.04, "volume_Å3_per_atom": 17.55, "magnetic_order_without_4f_moments": "none", "dimensions_of_bonding": 3, "is_polar": true, "nearest_neighbours_Å": {"Dy–O": 2.24, "Nd–O": 2.33, "Li–Se": 2.52}, "neighbours": {"Li": "4 Se (2 at 2.52 and 2 at 2.55 Å) [LiSe₄ tetrahedron, angles 102 to 113°]", "Nd": "4 O at 2.33 Å and 4 Se at 3.30 Å [NdO₄Se₄ square antiprism; 1 more Se at 4.06 Å]", "Dy": "4 O at 2.24 Å and 4 Se at 3.31 Å", "O": "2 Dy at 2.24 Å and 2 Nd at 2.33 Å", "Se1": "4 Li at 2.52 Å and 4 Dy at 3.31 Å", "Se2": "4 Li at 2.55 Å and 4 Nd at 3.30 Å"}, "shortest_distances_of_other_pairs_Å": {"Li–Li": 2.8, "Nd–Dy": 3.61, "Li–Dy": 3.88, "Li–Nd": 3.89, "Nd–Nd": 3.96, "Dy–Dy": 3.96}, "lowest_mixture_of_other_formulas": [{"formula": "Li2Se", "space_group": "Fm-3m", "share_of_atoms": 0.375, "formation_energy_eV_per_atom": -1.429, "structure_is_from": "the Materials Project"}, {"formula": "Dy2O2Se", "space_group": "P-3m1", "share_of_atoms": 0.312, "formation_energy_eV_per_atom": -3.463, "structure_is_from": "the Materials Project"}, {"formula": "Nd2O2Se", "space_group": "P-3m1", "share_of_atoms": 0.312, "formation_energy_eV_per_atom": -3.303, "structure_is_from": "the Materials Project"}], "energy_above_that_mixture_meV_per_atom": 14}, "structure": {"cell": {"a": 3.957, "c": 8.968}, "sites": [["Li", "2c", 0.5, 0, 0], ["Nd", "1a", 0, 0, 0.3733], ["Dy", "1b", 0.5, 0.5, 0.6283], ["O", "2c", 0.5, 0, 0.5106], ["Se", "1a", 0, 0, 0.826], ["Se", "1b", 0.5, 0.5, 0.1791]], "relaxed_in": "r²SCAN", "before_relaxation": {"source": "a calculated one from the Open Quantum Materials Database", "space_group": "P4mm", "cell": {"a": 3.959, "c": 8.946}, "sites": [["Li", "2c", 0.5, 0, 0], ["Nd", "1a", 0, 0, 0.3712], ["Dy", "1b", 0.5, 0.5, 0.6275], ["O", "2c", 0.5, 0, 0.5085], ["Se", "1a", 0, 0, 0.8256], ["Se", "1b", 0.5, 0.5, 0.1791]]}}, "notes_on_the_results": {"notes": ["Through its 4 Se, Li shares edges with 4 Li, 2 Nd and 2 Dy, and corners with 4 Li (Li–Se–Li 102 to 103°), 4 Nd and 4 Dy. Through its 4 O and 4 Se, Nd shares faces with 4 Nd, edges with 4 Li and 4 Dy, and corners with 8 Li and 4 Nd. Through its 4 O and 4 Se, Dy shares faces with 4 Dy, edges with 4 Li and 4 Nd, and corners with 8 Li and 4 Dy.", "The formation energy is relative to bcc Li, double hcp Nd, hcp Dy (taken without spin, though weak 5d moments would lower that metal by about 20 meV per atom in r²SCAN with 4f frozen), O₂ molecules and trigonal Se.", "No moments survive from a start with parallel spins.", "The band gap is direct, at Γ. The valence bands are as high at a point near k = (0.17, 0, 0), to within 0.01 eV. Here k is in the reciprocal axes of the conventional cell."]}, "run_times": {"relaxation_and_ground_state": ["The learned potential PET-OMat, first guess at the structure, which DFT may not use (8 atoms): 9 s on 4 vCPUs (AMD EPYC).", "Our DFT code, r²SCAN single point, 2 runs (8 atoms): 5 s (64 k-points, spin-polarised) and 23 s (294 k-points) on 4 vCPUs.", "Our DFT code, r²SCAN relaxation (8 atoms, 64 k-points, 6 steps): 7 s on 4 vCPUs (AMD EPYC).", "Our DFT code, r²SCAN single point with band energies, 2 runs (8 atoms, 64 k-points): 4 s (bands at 13 k-points) and 7 s (bands at 64 k-points) on 4 vCPUs (AMD EPYC).", "Together these used 3.7 vCPU-minutes."]}}